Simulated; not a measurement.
{"formula": "SrCo2SbF8", "space_group": "P-1", "property": "band gap", "method": {"name": "HSE06, without phonons or spin–orbit coupling", "program": "dft", "known_error": "In our tests HSE06 and r²SCAN disagreed on which magnets are half-metals, as on Co₂MnSi and Co₂FeSi, and we have no test of one spin's gap against measurement."}, "notes": ["HSE06 exaggerates a metal's splitting of the spins, and can make a half-metal of one that really has no such gap, or no moments.", "The calculation keeps the crystal's symmetry, so it could miss a gap that needs orbitals or charges to order, or atoms to pair.", "The remaining notes are on the crystal's structure and ground state.", "r²SCAN+U can choose the wrong magnetic order, or give one to a crystal that really has none."], "caution": "The crystal's structure or ground state is in some doubt; see the notes after the results.", "values": {"band_gap_eV": 0.0, "gap_of_one_spin_eV": 4.56, "sizes_of_the_largest_moments_within_atomic_spheres_μB": {"Co": 2.28}}, "structure": {"cell": {"a": 4.02, "b": 5.385, "c": 7.757, "alpha": 83.99, "beta": 88.63, "gamma": 83.01}, "sites": [["Sr", "1a", 0, 0, 0], ["Co", "2i", 0.4627, 0.4656, 0.2243], ["Sb", "1b", 0, 0, 0.5], ["F", "2i", 0.0586, 0.7308, 0.7568], ["F", "2i", 0.0877, 0.752, 0.2844], ["F", "2i", 0.443, 0.2386, 0.4618], ["F", "2i", 0.4517, 0.2693, 0.9901]], "relaxed_in": "r²SCAN+U (U = 2.3 eV on Co)", "starting_structure": "a calculated one from the Alexandria database"}, "ground_state": {"method": "r²SCAN+U", "program": "dft", "energy_above_hull_meV_per_atom": 281, "band_gap_eV": 0.0, "band_gap_with_spin_orbit_eV": 0.0, "magnetic_order": "ferromagnetic", "kind_of_order_is_decided_in_this_method": false}, "notes_on_the_results": {"notes": ["It is a half-metal in HSE06: the majority spin has a gap of 4.56 eV, with the Fermi level about 4.1 eV above the gap's lower edge.", "In r²SCAN+U it is a half-metal too.", "The remaining notes are on the crystal's structure and ground state.", "The magnetic order is undecided, since the lowest states are too close to rank with confidence.", "The ground state's Fermi level lies about 0.2 eV above a gap of about 1.9 eV, with 1 electron between them for every 12 atoms, and about 0.2 eV below a gap of about 0.4 eV, with 1 hole between them for every 12 atoms.", "The crystal comes out as a metal with its U, which suits insulators: a U favours moments, and an order of charges or orbitals that would open a gap can be missed."]}, "run_times": {"this_property": ["HSE06 single point with band energies, 2 runs (12 atoms, 105 k-points, bands at 11 k-points, spin-polarised): 11 min each on 16 vCPUs (AMD EPYC).", "PBEsol+U single point, 2 runs (12 atoms, 18 k-points, spin-polarised): 7 to 11 s each on 4 vCPUs (AMD EPYC).", "PBEsol+U search for the lowest filling of the orbitals (12 atoms, 18 k-points, spin-polarised, light settings): 64 s on 4 vCPUs (AMD EPYC).", "Together these used 6.0 vCPU-hours."]}}